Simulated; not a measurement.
{"formula": "CdO", "space_group": "P6_3/mmc", "property": "band gap", "method": {"name": "HSE06, without phonons or spin–orbit coupling, but for the values that name the coupling", "program": "dft", "known_error": "In our tests on 31 oxides and halides of Zn, Cd, Ga, In, Ge, Sn or Sb, HSE06's gap was nearly always narrower than the measured one, by 0.55 eV on average."}, "values": {"band_gap_eV": 1.09, "gap_type": "indirect", "valence_top_at": "H", "conduction_bottom_at": "Γ", "least_direct_gap_eV": 1.39, "least_direct_gap_at": "Γ", "band_gap_with_spin_orbit_eV": 1.09}, "measured": ["Measured on CdO (Fm-3m): optical gap 2.5 eV.", "Measured on CdO (Fm-3m): optical gap 2.1 eV (mostly optical gaps, may exceed electronic gap).", "Measured on CdO (Fm-3m): smallest direct gap 2.3 eV (approximate).", "Measured on CdO (phase not stated): smallest direct gap 2.28 eV (100 K, thermoreflectance).", "Measured on CdO (Fm-3m): smallest direct gap 2.2 eV."], "structure": {"cell": {"a": 3.866, "c": 4.733}, "sites": [["Cd", "2c", "1/3", "2/3", 0.25], ["O", "2d", "1/3", "2/3", 0.75]], "relaxed_in": "r²SCAN", "starting_structure": "a calculated one from the Open Quantum Materials Database"}, "ground_state": {"method": "r²SCAN", "program": "dft", "energy_above_hull_meV_per_atom": 48, "band_gap_eV": 0.17, "magnetic_order": "none"}, "notes_on_the_results": {"notes": ["Spin–orbit coupling doesn't change the gap in r²SCAN on this structure, and so is taken not to change HSE06's.", "The remaining notes are on the crystal's structure and ground state.", "The crystal lies 48 meV per atom above another structure of this formula, a measured one (COD 9006671) in space group Fm-3m."]}, "run_times": {"this_property": ["HSE06 single point with band energies (4 atoms, 294 k-points, bands at 2 k-points): 6 s on 16 vCPUs (AMD EPYC).", "r²SCAN+SOC single point with band energies (4 atoms, 294 k-points, with a search for the band edges over many further k-points): 6 s on 4 vCPUs (AMD EPYC).", "Together these used 2.0 vCPU-minutes.", "Of these, the runs added for a study of the band edges with spin–orbit coupling (methods run: r²SCAN+SOC) used 24 vCPU-seconds.", "A calculation may also rest on runs that weren't added for it."]}}